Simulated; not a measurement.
{"formula": "La2BC2", "space_group": "I4/mmm", "property": "relaxed structure and formation energy", "method": {"name": "r²SCAN", "program": "dft", "known_error": "On alloys and other crystals with few anions or none in our tests, it missed measured formation enthalpies by 0.05 eV per atom and volumes by 1.5% on average. Its competing phases and elements may have used any of our builds. Put on one zero, their energies agreed within 0.13 meV per atom in nine of ten, but about one magnetic run in fifty ended in another state."}, "notes": ["A learned potential took the relaxation's first steps, and DFT finished it. No distortion of lower symmetry was looked for, except any that an order of spins or orbitals brings, so the crystal may be unstable against one.", "The hull is built from a list of measured and predicted phases of these elements, in the same method. Most of those were relaxed by a learned potential and then loosely by DFT, which in a few left the potential's cell as it was.", "The states at the Fermi level are averaged over about 0.1 eV.", "The formation energy is relative to double hcp La, α-rhombohedral B and graphite."], "values": {"formation_energy_eV_per_atom": -0.43, "energy_above_hull_meV_per_atom": 0, "cohesive_energy_eV_per_atom": 6.29, "band_gap_eV": 0.0, "states_at_fermi_level_per_eV_per_atom": 0.28, "unenhanced_sommerfeld_coefficient_mJ_per_K2_per_mol_of_atoms": 0.66, "density_g_per_cm3": 5.98, "volume_Å3_per_atom": 17.37, "magnetic_order": "none", "dimensions_of_bonding": 3, "is_polar": false, "nearest_neighbours_Å": {"B–C": 1.48, "La–C": 2.5}, "neighbours": {"La": "5 C (1 at 2.50 and 4 at 2.79 Å), 4 B at 3.22 Å and 9 La (1 at 3.23, 4 at 3.66 and 4 at 3.94 Å)", "B": "2 C at 1.48 Å (180° apart)", "C": "1 B at 1.48 Å and 5 La (1 at 2.50 and 4 at 2.79 Å)"}, "lowest_mixture_of_other_formulas": [{"formula": "La2BC", "space_group": "C2/m", "share_of_atoms": 0.343, "formation_energy_eV_per_atom": -0.409, "structure_is_by_analogy": true}, {"formula": "LaBC", "space_group": "P2_12_12_1", "share_of_atoms": 0.343, "formation_energy_eV_per_atom": -0.489, "structure_is_from": "the Materials Project"}, {"formula": "La4C7", "space_group": "P2_1/c", "share_of_atoms": 0.314, "formation_energy_eV_per_atom": -0.325, "structure_is_by_analogy": true}], "energy_above_that_mixture_meV_per_atom": -21}, "structure": {"cell": {"a": 3.939, "c": 11.199}, "sites": [["La", "4e", 0, 0, 0.3558], ["B", "2a", 0, 0, 0], ["C", "4e", 0, 0, 0.1324]], "relaxed_in": "r²SCAN", "before_relaxation": {"source": "a calculated one from the Alexandria database", "space_group": "I4/mmm", "cell": {"a": 3.93, "c": 11.212}, "sites": [["La", "4e", 0, 0, 0.3559], ["B", "2a", 0, 0, 0], ["C", "4e", 0, 0, 0.1329]]}}, "notes_on_the_results": {"notes": ["Through its 5 C, La shares edges with 8 La, and corners with 4 La (La–C–La 175°). That count leaves out B.", "Another structure of this formula, one from OQMD in space group C2/m, lies 5 meV per atom below the crystal, which counts as a tie, and has nearly the same volume.", "No lower state came from starting with parallel spins."]}, "run_times": {"relaxation_and_ground_state": ["The learned potential PET-MAD, first guess at the structure, which DFT may not use (5 atoms): 18 s on 4 vCPUs (AMD EPYC).", "r²SCAN single point, 5 runs (5 atoms): from 5 s (400 k-points, light settings) to 9 s (972 k-points) on 4 vCPUs (AMD EPYC), summing to 37 s.", "r²SCAN relaxation (5 atoms, 512 k-points, 5 steps): 11 s on 4 vCPUs (AMD EPYC).", "r²SCAN single point with band energies (5 atoms, 512 k-points, bands at 210 k-points): 14 s on 4 vCPUs (AMD EPYC).", "Together these used 5.3 vCPU-minutes."]}}